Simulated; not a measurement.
{"formula": "Sc8Co2In", "space_group": "C2/m", "property": "relaxed structure and formation energy", "method": {"name": "r²SCAN", "program": "dft", "known_error": "On magnetic metals in our tests, it missed measured formation enthalpies by 0.08 eV per atom and volumes by 2% on average. Its competing phases and elements may have used any of our builds. Put on one zero, their energies agreed within 0.13 meV per atom in nine of ten, but about one magnetic run in fifty ended in another state."}, "notes": ["A learned potential took the relaxation's first steps, and DFT finished it. No distortion of lower symmetry was looked for, except any that an order of spins or orbitals brings, so the crystal may be unstable against one.", "The hull is built from a list of measured and predicted phases of these elements, in the same method. Most of those were relaxed by a learned potential and then loosely by DFT, which in a few left the potential's cell as it was.", "In our tests the cohesive energies of 22 transition metals missed by 0.4 eV per atom on average, and a compound carries its elements' errors in proportion.", "The states at the Fermi level are averaged over about 0.1 eV.", "A label such as Sc1 counts that element's sites, in the structure's order.", "The formation energy is relative to hcp Sc (ferromagnetic in r²SCAN, unlike the real metal; the moments lower that metal by about 40 meV per Sc atom), ferromagnetic fcc Co (lower in r²SCAN than its usual form) and tetragonal In.", "Our list of phases has no other structure of this formula, so none was compared.", "r²SCAN puts the magnetic metals Cr, Fe and Co too low in energy beside many of their compounds, so one that has been made can seem unstable, most of all where that element is among its competing phases. In our tests, the formation energies of CoSb, Co₂P, Zr₂Co, HfCo₂, FeGe, FeSi and Cr₃Si lay about 0.1 to 0.2 eV per atom above measured ones, but those of Pt's alloys with Cr or Fe (CrPt₃, FePt, FePt₃ and Fe₃Pt) lay about as far below.", "r²SCAN can give a metal moments that are too large, or that the real one lacks, and can choose the wrong order."], "values": {"formation_energy_eV_per_atom": -0.162, "energy_above_hull_meV_per_atom": 84, "cohesive_energy_eV_per_atom": 4.17, "band_gap_eV": 0.0, "states_at_fermi_level_per_eV_per_atom": 0.78, "unenhanced_sommerfeld_coefficient_mJ_per_K2_per_mol_of_atoms": 1.84, "density_g_per_cm3": 4.15, "volume_Å3_per_atom": 21.53, "magnetic_order": "antiferromagnetic", "kind_of_order_is_decided_in_this_method": true, "net_moment_μB_per_formula_unit": 0.0, "dimensions_of_bonding": 3, "is_polar": false, "nearest_neighbours_Å": {"Sc–Co": 2.51, "Sc–In": 3.1}, "neighbours": {"Sc1": "2 Co at 2.51 Å (146° apart), 1 In at 3.11 Å and 8 Sc (2 at 3.19, 4 at 3.22 and 2 at 3.40 Å)", "Sc2": "2 Co at 2.78 Å, 8 Sc at 2.97 to 3.46 Å and 1 In at 3.10 Å", "Sc3": "2 Co at 2.69 and 2.71 Å (109° apart), 8 Sc at 3.10 to 3.46 Å and 2 In at 3.30 Å", "Co": "8 Sc at 2.51 to 2.78 Å [square antiprism]", "In": "12 Sc (2 at 3.10, 2 at 3.11 and 8 at 3.30 Å) [cuboctahedron]"}, "lowest_mixture_of_other_formulas": [{"formula": "ScCo", "space_group": "Pm-3m", "share_of_atoms": 0.364, "formation_energy_eV_per_atom": -0.295, "structure_is_from": "the Materials Project"}, {"formula": "Sc3In", "space_group": "P6_3/mmc", "share_of_atoms": 0.364, "formation_energy_eV_per_atom": -0.382, "structure_is_from": "the Materials Project"}, {"formula": "Sc", "share_of_atoms": 0.273}], "energy_above_that_mixture_meV_per_atom": 84}, "structure": {"cell": {"a": 8.223, "b": 12.329, "c": 4.794, "beta": 102.94}, "sites": [["Sc", "4g", 0, 0.2523, 0], ["Sc", "4i", 0.3855, 0, 0.199], ["Sc", "8j", 0.1956, 0.1327, 0.5742], ["Co", "4h", 0, 0.3122, 0.5], ["In", "2a", 0, 0, 0]], "relaxed_in": "r²SCAN", "before_relaxation": {"source": "a calculated one from the Alexandria database", "space_group": "C2/m", "cell": {"a": 8.159, "b": 12.335, "c": 4.825, "beta": 103.21}, "sites": [["Sc", "4g", 0, 0.2519, 0], ["Sc", "4i", 0.3872, 0, 0.1978], ["Sc", "8j", 0.1976, 0.1324, 0.5736], ["Co", "4h", 0, 0.3127, 0.5], ["In", "2a", 0, 0, 0]]}}, "run_times": {"relaxation_and_ground_state": ["The learned potential PET-OMat, first guess at the structure, which DFT may not use (11 atoms): 9 s on 4 vCPUs (AMD EPYC).", "r²SCAN single point, 2 runs (11 atoms): 24 s (200 k-points, light settings) and 28 s (36 k-points, spin-polarised) on 4 vCPUs (Intel Xeon).", "r²SCAN single point, 17 runs (spin-polarised): from 30 s (11 atoms, 200 k-points, light settings) to 2.1 min (22 atoms, 192 k-points) on 16 vCPUs (Intel Xeon), summing to 20 min.", "r²SCAN relaxation, 2 runs (spin-polarised, 5 steps): 56 s (11 atoms, 175 k-points) and 1.7 min (22 atoms, 105 k-points) on 16 vCPUs (Intel Xeon).", "r²SCAN single point with band energies (22 atoms, 192 k-points, bands at 167 k-points, spin-polarised): 3.8 min on 16 vCPUs (Intel Xeon).", "Together these used 7.1 vCPU-hours."]}}